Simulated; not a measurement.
{"formula": "Li4GeS4", "space_group": "Pnma", "property": "orbital make-up of the electronic states", "method": {"name": "r²SCAN, with Löwdin's projections of the states", "program": "our DFT code", "known_error": "In our tests on 61 crystals, our DFT code and VASP agreed within 0.05 eV on a centre and 1 point on a share nine times in ten, but another choice of orbitals often changes a share by 10 to 60% of itself, and typically moves a centre by 0.1 eV, or by 0.3 for an early metal's d and 0.7 for a metal's p."}, "notes": ["Our DFT code projects the states on free atoms' orbitals, made orthogonal by Löwdin's method, and our own script averages over energy, so counts and shares are approximate.", "A shell's centre is the mean energy of the middle 80% of its filled states, over all its element's atoms, and its marks are the means around their 10% and 90% points. Its count includes its share of the bonds, so a formally empty shell has one too.", "Energies are from the valence-band top, and states are counted down to −17 eV. A shell may have gaps between its marks, so its centre is a mean and needn't be a level. Weight in a distant band can pull a mark far out, and the centre too.", "The shares of the highest filled and the lowest empty state are means over any states that are degenerate with them. Those within 0.3 eV can differ, since a flatter band nearby can outweigh that state.", "The rest of the states lies in shells that aren't named, such as most elements' outer s, or in no orbital, as between the atoms. Most metals' empty p shells aren't projected on, so their neighbours' counts and shares take in part of that weight.", "The remaining notes are on the crystal's structure and ground state.", "The gap in r²SCAN is typically 20 to 30% too narrow, by our tests."], "values": {"filled_shells": {"Ge 4s": {"electrons_per_atom": 1.2, "centre_eV": -9.37, "lower_mark_eV": -13.3, "upper_mark_eV": -6.4}, "Ge 4p": {"electrons_per_atom": 2.2, "centre_eV": null, "lower_mark_eV": null, "upper_mark_eV": -2.7}, "S 3p": {"electrons_per_atom": 5.0, "centre_eV": -1.53, "lower_mark_eV": -3.9, "upper_mark_eV": -0.3}}, "shares_within_0.3_eV_of_the_valence_band_top_percent": {"S 3p": 98, "the rest": 2}, "shares_within_0.3_eV_of_the_conduction_band_bottom_percent": {"S 3p": 43, "Ge 4s": 32, "Ge 4p": 2, "the rest": 23}, "shares_of_the_highest_filled_state_percent": {"S 3p": 97, "the rest": 2}, "shares_of_the_lowest_empty_state_percent": {"S 3p": 43, "Ge 4s": 33, "Ge 4p": 1, "the rest": 23}}, "structure": {"cell": {"a": 14.056, "b": 7.744, "c": 6.172}, "sites": [["Li", "4a", 0, 0, 0], ["Li", "4c", 0.0874, 0.25, 0.3724], ["Li", "8d", 0.1778, 0.5012, 0.8135], ["Ge", "4c", 0.4112, 0.25, 0.851], ["S", "4c", 0.0621, 0.25, 0.7684], ["S", "4c", 0.414, 0.25, 0.2091], ["S", "8d", 0.1563, 0.5141, 0.2186]], "relaxed_in": "r²SCAN", "starting_structure": "a measured one from the Crystallography Open Database"}, "ground_state": {"method": "r²SCAN", "program": "our DFT code", "energy_above_hull_meV_per_atom": 0, "magnetic_order": "none"}, "notes_on_the_results": {"notes": ["Part of Ge 4p lies far down, among the s bands, which pull its lower mark down to −11.6 eV, and can pull its centre too, which comes out at −5.71 eV, so neither is given as a value."]}, "run_times": {"this_property": ["Our DFT code, r²SCAN single point with density of states (36 atoms, 48 k-points, 252-point k-mesh for the density of states): 51 s on 16 vCPUs (AMD EPYC)."]}}